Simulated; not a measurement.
{"film": "amorphous In–Ga–Zn oxide (In:Ga:Zn = 3:1:1)", "defect": "one added H", "method": "Plane-wave PAW DFT in VASP 6.6.1, with the potentials In_d, Ga_d_GW, Zn, O and H, at 450 eV, in a periodic amorphous cell of about 72 metal atoms, made self-consistent at the one k-point (¼, ¼, ¼). Each run begins with a rough one in PBEsol, which in a charged cell gives a BRMIX warning, as it starts from neutral atoms. Every run is a single point at a structure that r²SCAN relaxed in our DFT code, in a cell that a learned potential had quenched. A defect's structure is a minimum from a search about one site. It needn't be the lowest there, nor its charge the stable one. The cell has one defect for about 100 O, and a uniform background cancels any charge. Its O are matched to the perfect film's by the least movement, which also names any vacant site, and a distance from the defect is from the nearest of that site and its H. r²SCAN and LAK are meta-GGAs, and HSE06 is a screened hybrid. A shift is a core electron's binding energy, as XPS sees it, less its element's mean in the perfect cell. An initial-state shift has no hole, and is that of the depth of r²SCAN's 1s level, for the metals too. A shift with the hole comes from the cost in total energy of taking an electron from one atom's O 1s, In 3d, Ga 2p or Zn 2p shell and out of the cell, while the valence electrons relax, without spin, and the atoms and the other core electrons are held. That cost less the 1s level's depth is set against its mean over eight O, or two atoms of that metal, drawn at random from the perfect cell, and the difference is added to the initial-state shift. A defect's cell is aligned with the perfect one on the levels of the half of the atoms that lie furthest from the defect. The atoms described are any hydroxyl's O, the nearest metal to any H on metal and, where electrons are trapped, the nearby metal or pair of metals whose spheres gain most s electrons in r²SCAN. Beside an H, those must also match the metals that hold the electrons in our DFT code. If that leaves no O or no metal, the most changed one is added, which is that within 4 Å whose 1s level the defect moves most, up or down. In, Ga and Zn count as bonded to O within 2.65, 2.35 and 2.5 Å, and to H within 2.45, 2.2 and 2.25, and H to O within 1.3.", "film's_making": "The film is modelled by 8 cubic, periodic and stoichiometric cells of 168 atoms, with no surface and no hydrogen of their own. A learned potential cooled each from a melt, at 10 K/ps from 1,900 to 700 K, at no pressure. r²SCAN relaxed the cells to zero pressure, though a cube keeps a shear stress of about 1 GPa, and aged them: it put a vacancy (neutral, and +2) or a proton at each O, or a hydride beside each metal atom, relaxed, undid that and relaxed again, and kept any form that was over 0.04 eV lower with no O–O or metal–metal bond. A wider search can still find lower ones. A sputtered or ALD film isn't made so, and its structure may differ.", "known_errors": "An initial-state shift can have the wrong sign beside a defect: in our first 450 or so defects, r²SCAN's hole added 0.4 to 1.0 eV at a hydroxyl, and took 0.3 to 1.0 eV from a metal with trapped electrons, 0.2 ± 0.1 from a hydride's metal and 0.1 ± 0.2 from an O beside a vacancy. Beside a charged defect that was alone, with no free carriers, the shifts would be roughly 0.2 eV higher for each positive charge and lower for each negative one, which can be 100% of them, and that isn't added. The few drawn atoms leave the zero of the shifts with a hole unsure by about 0.04 eV, or 8% of a shift of 0.5 eV. In five defects' cells, a cutoff of 600 eV or four k-points moved r²SCAN's shifts by at most 0.01 eV, or 2% of their mean size. Between gases, such shifts were within about 5% of those of PySCF with all electrons, though each metal had only two or three gases. No larger cell was tried, and no second code has repeated a film.", "lab_check": "Against hydroxyls' measured O 1s shifts in eight crystalline hydroxides and oxyhydroxides, r²SCAN's were 14% (0.16 eV) off on average, mostly too small, which passes our bar of 25%. LAK's and HSE06's were 12% off. In amorphous InGaZnO₄, ZnGa₂O₄ and ZnAl₂O₄, seven separations of O 1s from a metal's line, less the same in that metal's own oxide, were 92% (0.23 eV) off in r²SCAN, which misses that bar, though the sources themselves scatter by 0.1 to 0.3 eV. The shifts of metal–metal bonds in GaSe and InSe had the right sign and were 33% too small, but are too few for a test. No shift at a vacancy or a hydride was checked.", "series": "XPS shifts: added H atoms in amorphous In–Ga–Zn oxide (In:Ga:Zn = 3:1:1)", "cell": {"name": "cell 1, site 95", "atoms_with_no_defect": "In42 Ga14 Zn14 O98", "side_Å": 13.01, "film's_density_g/cm³": 6.27}, "charge": "+1", "hydrogen_is": "a hydroxyl", "atoms_within_4_Å_of_the_defect_or_described_below,_by_their_numbers_in_this_cell,_xyz_in_Å": "H 168: 0.00 0.00 0.00; O 133: 0.10 -0.91 -0.33; O 145: -1.46 1.55 0.60; Ga 53: -1.48 -1.25 -1.41; Zn 60: 1.82 -1.57 -1.24; Zn 64: -1.55 0.37 2.27; O 95: 1.66 -0.28 2.29; O 143: 1.55 2.34 0.49; Zn 69: 2.56 0.76 1.01; Ga 42: -0.15 2.68 1.25; O 118: -1.46 0.16 -2.62; O 144: -1.19 -1.48 2.37; In 3: 0.94 -2.13 2.04; O 115: 3.19 -0.68 -0.21; O 72: -3.03 -1.25 -0.41; O 89: -0.36 1.74 3.02; O 84: -0.90 -2.89 -1.96; In 39: 1.56 3.15 -1.50; O 120: 1.71 -1.37 -3.16", "about_this_form": ["A wider search in r²SCAN has since found a lower form at this site and charge."], "atoms": [{"line": "O 1s of atom 133", "is": "a hydroxyl's O", "neighbours_(and_how_many_O_each_metal_has)": "Ga at 1.94 Å (4 O), Zn at 2.06 Å (4 O); H at 0.972 Å", "from_the_defect_Å": 0.97, "in_the_perfect_film": "Ga at 1.91 Å (4 O), Zn at 2.01 Å (4 O), Zn at 2.02 Å (4 O), In at 2.47 Å (6 O)", "moved_from_there_Å": 0.33, "initial-state_shift_in_r²SCAN_eV": 1.04, "of_which_the_change_from_the_perfect_film_eV": 1.03, "shift_with_the_hole_eV": {"r²SCAN": 1.87, "LAK": 2.03, "HSE06": 1.89}}, {"line": "Zn 2p of atom 60", "is": "the most changed metal within 4 Å", "neighbours": "O at 1.93, 1.94, 1.99 and 2.06 Å; nearest metal In at 2.96 Å", "from_the_defect_Å": 2.71, "in_the_perfect_film": "O at 1.95, 1.95, 1.99 and 2.02 Å; nearest metal Zn at 2.80 Å", "moved_from_there_Å": 0.17, "initial-state_shift_in_r²SCAN_eV": 0.14, "of_which_the_change_from_the_perfect_film_eV": 0.29, "shift_with_the_hole_eV": {"r²SCAN": 0.27, "LAK": 0.29, "HSE06": 0.3}}], "other_atoms_within_4_Å": {"columns": "the atom (and its neighbours), its distance from the defect in Å, its initial-state shift in r²SCAN, and the change in that from the perfect film, in eV", "rows": ["O 145 (InGaZn) 2.21 -0.33 0.17", "Ga 53 (4 O) 2.40 0.17 0.20", "Zn 64 (4 O) 2.78 -0.06 0.11", "O 95 (In2Zn) 2.84 -0.02 0.32", "O 143 (InGaZn2) 2.85 0.66 -0.16", "Zn 69 (4 O) 2.85 0.42 0.25", "Ga 42 (4 O, was 5 O) 2.96 0.07 0.05", "O 118 (InGa2) 3.01 0.57 0.13", "O 144 (In2GaZn) 3.04 -0.06 0.07", "In 3 (5 O, was 6 O) 3.09 0.15 0.22", "O 115 (In2Zn2) 3.27 0.82 0.28", "O 72 (InGaZn) 3.30 0.18 0.20", "O 89 (In2GaZn) 3.51 -0.29 0.12", "O 84 (InGa2) 3.60 -0.25 0.20", "In 39 (6 O) 3.82 0.59 0.00", "O 120 (InGaZn) 3.85 -0.22 0.08"]}, "initial-state_shifts_in_r²SCAN_of_the_cell's_97_O_other_than_a_hydroxyl's": {"mean_change_from_the_perfect_film_of_the_10_within_4_Å_eV": 0.14, "greatest_eV": {"here": 0.91, "at_the_same_sites_in_the_perfect_film": 0.86}, "number_over_+0.8_eV": {"here": 3, "at_the_same_sites_in_the_perfect_film": 3}}, "rough_addition_to_the_shifts_beside_the_defect_if_it_were_alone,_with_no_background_or_free_carriers,_as_a_point_charge_in_the_film's_calculated_static_permittivity_eV": 0.19, "mean_seconds_for_one_hole_on_16_vCPUs,_with_the_last_two_starting_from_r²SCAN's_orbitals": {"the start in PBEsol": 324, "r²SCAN": 555, "LAK": 660, "HSE06": 3422}, "run_times": ["r²SCAN ground state, with core levels and field gradients, in VASP, 2 runs (168 to 169 atoms): 529 to 671 s each on 16 vCPUs (AMD EPYC, Intel Xeon).", "single points with a core hole in r²SCAN, then LAK, then HSE06, in VASP, 2 runs (169 atoms): 4,909 to 5,016 s each on 16 vCPUs (AMD EPYC).", "LAK ground state, with core levels and field gradients, in VASP (169 atoms): 813 s on 16 vCPUs (AMD EPYC).", "HSE06 ground state, with core levels and field gradients, in VASP (169 atoms): 3,006 s on 16 vCPUs (Intel Xeon)."]}